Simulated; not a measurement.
{"material": "Al(111) on V-ended V₂AlC(0001) (211 MAX structure)", "family": "metal films on ceramics with which they would react", "design": {"metal": "Al(111)", "substrate": "V2AlC(0001):V"}, "interface": "Al(111) on V-ended V₂AlC(0001) (211 MAX structure)", "metal_structure": "fcc", "model": "A clean film on a clean face, at 0 K. It is strained to a common cell with at least six of its atoms to a layer, and never to a smaller one or a multiple of that, even where the two lattices match, so it usually meets the face at many different sites. The work of adhesion is the work to part them, or twice the metal's surface energy if that is less. The contact angle follows from it by the Young–Dupré equation.", "method": "r²SCAN+rVV10 with PAW at 450 eV, in the DFT code. The learned potential PET-MAD searched for the face's reconstruction and the film's placing, and DFT relaxed the lowest that it found, with the ceramic's lower half held and the film's outer layers rigid. There is no dipole correction. Each material's crystal and surface energy, and an insulator's band edges, were calculated once beforehand, and aren't among this design's timed runs.", "check_against_measurements": {"summary": "This method failed its check. On 45 pairs that would react, changes in the work of adhesion were 1.3 J/m² from those of liquid drops, mostly read at second hand, where 0.45 was allowed and predicting none gives 0.94. Under half of the large changes had the right sign. The drops' works were divided by 0.78, for temperature. A real drop lies on the products of its reaction, while this film lies on the unreacted crystal. The angle was not scored, and the height and any barrier are unchecked.", "properties": {}}, "warnings": ["This face's ending names its highest atoms, or an ionic crystal's highest cation, which needn't make up its whole outer plane."], "caution": "Some of these results are doubtful; see the notes after them.", "work_of_adhesion_J_per_m2": 2.06, "work_to_part_J_per_m2": 4.52, "work_to_part_before_sides_relax_J_per_m2": 4.9, "work_to_part_by_PET_MAD_J_per_m2": 4.34, "given_back_as_sides_relax_J_per_m2": {"film": 0.3, "ceramic": 0.08}, "contact_angle_degrees": 0, "metal_surface_energy_J_per_m2": 1.03, "ceramic_surface_energy_mean_of_both_faces_J_per_m2": 2.72, "first_layer_above_highest_ceramic_atom_angstrom": 2.11, "first_layer_to_nearest_ceramic_atom": {"Al–Al": {"least_angstrom": 6.69, "mean_angstrom": 6.73, "film_atoms": 7, "film_atoms_near_the_least": 7, "near_means_within_angstrom": 0.35}, "Al–V": {"least_angstrom": 2.65, "mean_angstrom": 2.68, "film_atoms": 7, "film_atoms_near_the_least": 7, "near_means_within_angstrom": 0.35}, "Al–C": {"least_angstrom": 3.6, "mean_angstrom": 3.63, "film_atoms": 7, "film_atoms_near_the_least": 7, "near_means_within_angstrom": 0.35}}, "in_the_top_angstrom_of_a_cell_of_the_bare_face": "1 V", "area_angstrom2": 50.3, "film_principal_strains": [0.0209, 0.0209], "angle_as_laid_between_film_shortest_in_plane_bond_and_face_shortest_repeat_degrees": 21.8, "k_mesh": [4, 4, 1], "crystals": ["V₂AlC is indexed in P63/mmc, with a = 2.880 Å, c = 13.098 Å, as DFT relaxed it. It started from the Materials Project's entry mp-1025497, which PET-MAD relaxed first."], "structure_relaxed_by_PET_MAD": {"cell_angstrom": [[-5.76, -4.988, 0.0], [1.44, -7.482, 0.0], [0.0, 0.0, 31.127]], "elements": ["Al", "Al", "Al", "Al", "Al", "Al", "Al", "V", "V", "V", "V", "V", "V", "V", "C", "C", "C", "C", "C", "C", "C", "V", "V", "V", "V", "V", "V", "V", "Al", "Al", "Al", "Al", "Al", "Al", "Al", "V", "V", "V", "V", "V", "V", "V", "C", "C", "C", "C", "C", "C", "C", "V", "V", "V", "V", "V", "V", "V", "Al", "Al", "Al", "Al", "Al", "Al", "Al", "Al", "Al", "Al", "Al", "Al", "Al", "Al", "Al", "Al", "Al", "Al", "Al", "Al", "Al", "Al", "Al", "Al", "Al", "Al", "Al", "Al"], "positions_angstrom": [[-2.879, -8.315, 5.5], [-4.319, -5.821, 5.5], [-1.439, -5.821, 5.5], [-2.879, -3.327, 5.5], [0.001, -3.327, 5.5], [0.001, -8.315, 5.5], [-4.319, -10.809, 5.5], [-1.44, -9.145, 7.651], [-2.88, -6.651, 7.651], [-0.0, -6.651, 7.651], [-1.44, -4.157, 7.651], [-4.32, -9.145, 7.651], [-0.0, -1.663, 7.651], [-4.32, -4.157, 7.651], [-2.88, -9.977, 8.779], [-4.32, -7.482, 8.779], [-1.44, -7.482, 8.779], [-2.88, -4.988, 8.779], [-0.0, -4.988, 8.779], [-1.44, -2.494, 8.779], [-0.0, -0.0, 8.779], [-2.88, -8.314, 9.905], [-4.32, -5.82, 9.905], [-1.44, -5.82, 9.905], [-2.88, -3.326, 9.905], [0.0, -3.326, 9.905], [0.0, -8.314, 9.905], [-4.32, -10.808, 9.905], [-1.443, -9.148, 12.074], [-2.883, -6.653, 12.074], [-0.003, -6.653, 12.074], [-1.443, -4.159, 12.075], [-4.323, -9.148, 12.075], [-0.002, -1.665, 12.075], [-4.323, -4.159, 12.075], [-2.882, -8.319, 14.248], [-4.322, -5.826, 14.25], [-1.442, -5.825, 14.249], [-2.881, -3.33, 14.25], [-0.002, -3.332, 14.249], [-0.001, -8.32, 14.248], [-4.323, -10.814, 14.249], [-2.884, -9.98, 15.376], [-4.323, -7.487, 15.376], [-1.442, -7.487, 15.374], [-2.88, -4.994, 15.377], [-0.002, -4.994, 15.376], [-1.442, -2.501, 15.377], [-0.004, -0.008, 15.377], [-1.44, -9.147, 16.515], [-2.88, -6.659, 16.517], [-0.004, -6.658, 16.518], [-1.435, -4.164, 16.52], [-4.323, -9.145, 16.517], [-0.004, -1.672, 16.52], [-4.322, -4.162, 16.508], [-8.61, -13.276, 18.648], [-5.768, -8.326, 18.678], [-8.641, -8.351, 18.61], [-4.363, -5.797, 18.62], [-5.802, -13.296, 18.65], [-4.29, -10.79, 18.617], [-7.199, -10.854, 18.653], [-7.177, -12.532, 20.983], [-4.113, -8.648, 21.009], [-6.765, -9.652, 21.024], [-9.383, -10.762, 21.12], [-6.326, -6.837, 21.009], [-7.611, -15.354, 21.134], [-4.515, -11.526, 21.114], [-5.526, -12.776, 23.324], [-8.2, -13.845, 23.324], [-5.114, -9.925, 23.324], [-7.788, -10.994, 23.324], [-4.703, -7.075, 23.324], [-7.377, -8.144, 23.324], [-4.291, -4.224, 23.324], [-8.817, -12.301, 25.627], [-5.731, -8.381, 25.627], [-8.406, -9.45, 25.627], [-5.32, -5.531, 25.627], [-6.554, -14.082, 25.627], [-3.468, -10.163, 25.627], [-6.143, -11.232, 25.627]]}, "structure_relaxed_by_DFT": {"cell_angstrom": [[-5.76, -4.988, 0.0], [1.44, -7.482, 0.0], [0.0, 0.0, 31.127]], "elements": ["Al", "Al", "Al", "Al", "Al", "Al", "Al", "V", "V", "V", "V", "V", "V", "V", "C", "C", "C", "C", "C", "C", "C", "V", "V", "V", "V", "V", "V", "V", "Al", "Al", "Al", "Al", "Al", "Al", "Al", "V", "V", "V", "V", "V", "V", "V", "C", "C", "C", "C", "C", "C", "C", "V", "V", "V", "V", "V", "V", "V", "Al", "Al", "Al", "Al", "Al", "Al", "Al", "Al", "Al", "Al", "Al", "Al", "Al", "Al", "Al", "Al", "Al", "Al", "Al", "Al", "Al", "Al", "Al", "Al", "Al", "Al", "Al", "Al"], "positions_angstrom": [[-2.879, -8.315, 5.5], [-4.319, -5.821, 5.5], [-1.439, -5.821, 5.5], [-2.879, -3.327, 5.5], [0.001, -3.327, 5.5], [0.001, -8.315, 5.5], [-4.319, -10.809, 5.5], [-1.44, -9.145, 7.651], [-2.88, -6.651, 7.651], [-0.0, -6.651, 7.651], [-1.44, -4.157, 7.651], [-4.32, -9.145, 7.651], [-0.0, -1.663, 7.651], [-4.32, -4.157, 7.651], [-2.88, -9.977, 8.779], [-4.32, -7.482, 8.779], [-1.44, -7.482, 8.779], [-2.88, -4.988, 8.779], [-0.0, -4.988, 8.779], [-1.44, -2.494, 8.779], [-0.0, -0.0, 8.779], [-2.88, -8.314, 9.905], [-4.32, -5.82, 9.905], [-1.44, -5.82, 9.905], [-2.88, -3.326, 9.905], [0.0, -3.326, 9.905], [0.0, -8.314, 9.905], [-4.32, -10.808, 9.905], [-1.44, -9.144, 12.053], [-2.879, -6.65, 12.054], [0.0, -6.651, 12.054], [-1.439, -4.156, 12.054], [-4.32, -9.144, 12.054], [0.001, -1.663, 12.054], [-4.32, -4.156, 12.053], [-2.883, -8.312, 14.205], [-4.322, -5.821, 14.204], [-1.439, -5.82, 14.205], [-2.881, -3.327, 14.204], [-0.0, -3.327, 14.208], [-0.001, -8.317, 14.205], [-4.321, -10.808, 14.205], [-2.882, -9.976, 15.329], [-4.321, -7.48, 15.333], [-1.441, -7.481, 15.331], [-2.88, -4.987, 15.33], [0.002, -4.989, 15.334], [-1.442, -2.496, 15.333], [-0.001, -0.002, 15.331], [-1.443, -9.144, 16.452], [-2.88, -6.646, 16.455], [0.002, -6.653, 16.454], [-1.438, -4.158, 16.459], [-4.318, -9.141, 16.461], [-0.002, -1.665, 16.46], [-4.321, -4.155, 16.45], [-8.596, -13.277, 18.588], [-5.765, -8.325, 18.611], [-8.628, -8.345, 18.544], [-4.364, -5.805, 18.554], [-5.792, -13.282, 18.589], [-4.302, -10.78, 18.556], [-7.204, -10.852, 18.589], [-7.172, -12.529, 20.959], [-4.102, -8.638, 20.978], [-6.748, -9.67, 20.992], [-9.377, -10.752, 21.072], [-6.329, -6.845, 20.977], [-7.602, -15.353, 21.084], [-4.514, -11.523, 21.069], [-5.527, -12.775, 23.311], [-8.202, -13.844, 23.311], [-5.116, -9.924, 23.311], [-7.79, -10.994, 23.311], [-4.705, -7.074, 23.311], [-7.379, -8.143, 23.311], [-4.293, -4.224, 23.311], [-8.819, -12.3, 25.614], [-5.733, -8.381, 25.614], [-8.407, -9.45, 25.614], [-5.322, -5.53, 25.614], [-6.556, -14.082, 25.614], [-3.47, -10.162, 25.614], [-6.145, -11.231, 25.614]]}, "work_of_adhesion_is_capped": "The calculated work to part is larger than the metal's own work of cohesion, so the work of adhesion is the latter. The work to part is the interface's, and a margin of under about 0.1 J/m² doesn't settle which would break first.", "notes_on_the_results": {"warnings": ["The first layer's atoms have moved sideways against one another by 1.0 Å in rms, so that layer has turned or rearranged under the rest of the film, and the results are for that structure. In PET-MAD this placing takes 4.34 J/m² to part, against a median of 4.34 for all 16.", "Relaxed from where they part, the two sides would give 4.81 J/m². The work to part is less, since a side lies lower when it's relaxed as it was first made.", "By PET-MAD's energies of known phases, these two would react, by 0.08 eV an atom. This is their contact before any new phase has grown."]}, "run_times": ["search of a film's placings with PET-MAD (84 atoms): 74 s on 16 vCPUs (AMD EPYC).", "r²SCAN+rVV10 relaxation of a slab, 5 runs (28 to 84 atoms): 36 to 174 s each on 16 vCPUs (AMD EPYC, Intel Xeon)."]}